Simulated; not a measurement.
{"series": "GaN with n Zn on cation sites and n Si on cation sites, in a cell of 48 formula units, as a film at -2% strain", "what_changes": "the number n", "about": "These values are gathered from the members' own records, and the series may have further members that aren't given here. A pair of members is compared in the methods that have both. The methods disagree on it if two put it in opposite orders, each by more than any stated margin, and it's otherwise too close to tell if one is within that margin. Signs are counted likewise. A percentage is null where the mean size is within the margin. Agreement between methods doesn't show that they're right.", "quantities": [{"quantity": "the wurtzite phase's gap, in eV", "methods_and_checks": ["DFT, from structures that the learned potential PET-MAD proposed. Each semilocal functional has its own relaxations, and any other method is a single point on those of r²SCAN+rVV10. A film is a bulk cell, strained from its own composition's stress-free wurtzite phase. The gap counts a defect's level. The nearest checks against measurements follow. The HSE06 gap, against AlScN, AlBN, AlYN and ZnMgO films: 12% off on 13 values (mark 10%); the changes are 39% off; 7 of 8 go the right way. This missed our marks."], "members": [{"member": "n = 0 (Ga48N48)", "r²SCAN+rVV10": 2.44, "r²SCAN": 2.43, "PBEsol": 1.95, "LDA": 2.18, "HSE06": 3.35, "G₀W₀@r²SCAN": 3.72}, {"member": "n = 4 (Ga40Zn4Si4N48)", "r²SCAN+rVV10": 2.03, "r²SCAN": 2.04, "PBEsol": 1.56, "LDA": 1.78, "HSE06": 2.98}, {"member": "n = 8 (Ga32Zn8Si8N48)", "r²SCAN+rVV10": 1.75, "r²SCAN": 1.75, "PBEsol": 1.3, "LDA": 1.5, "HSE06": 2.72}], "agreement": {"margin": 0.03, "all methods": {"on_each_member's_sign": {"agree": 3, "disagree": 0}, "on_each_pair's_order": {"agree": 3, "disagree": 0}}, "r²SCAN against r²SCAN+rVV10": {"on_each_member's_sign": {"agree": 3, "disagree": 0}, "on_each_pair's_order": {"agree": 3, "disagree": 0}, "mean_difference": 0.0, "mean_absolute_difference_as_percent_of_the_mean_size": 0.3, "mean_absolute_difference_in_changes_between_members_as_percent_of_their_mean_size": 2.9}, "PBEsol against r²SCAN+rVV10": {"on_each_member's_sign": {"agree": 3, "disagree": 0}, "on_each_pair's_order": {"agree": 3, "disagree": 0}, "mean_difference": -0.47, "mean_absolute_difference_as_percent_of_the_mean_size": 22.7, "mean_absolute_difference_in_changes_between_members_as_percent_of_their_mean_size": 5.8}, "LDA against r²SCAN+rVV10": {"on_each_member's_sign": {"agree": 3, "disagree": 0}, "on_each_pair's_order": {"agree": 3, "disagree": 0}, "mean_difference": -0.253, "mean_absolute_difference_as_percent_of_the_mean_size": 12.2, "mean_absolute_difference_in_changes_between_members_as_percent_of_their_mean_size": 1.4}, "HSE06 against r²SCAN+rVV10": {"on_each_member's_sign": {"agree": 3, "disagree": 0}, "on_each_pair's_order": {"agree": 3, "disagree": 0}, "mean_difference": 0.943, "mean_absolute_difference_as_percent_of_the_mean_size": 45.5, "mean_absolute_difference_in_changes_between_members_as_percent_of_their_mean_size": 8.7}}}, {"quantity": "the barrier to uniform reversal by the layered hexagonal structure, in meV per formula unit", "methods_and_checks": ["DFT, from structures that the learned potential PET-MAD proposed. Each semilocal functional has its own relaxations, and any other method is a single point on those of r²SCAN+rVV10. A film is a bulk cell, strained from its own composition's stress-free wurtzite phase. A barrier is its top over the starting state, so it leaves out the larger climb from any lower structure on the way. Barriers have no measured values. The nearest checks against measurements follow, for r²SCAN+rVV10. The steepest slope of a uniform reversal's energy against its polarisation, in stress-free cells, against alloy films' coercive fields: 4.0 times as large on 9 values (mark 50%). This missed our marks. In clamped AlScN it's 6 times. Films switch by nuclei and moving walls. That slope's relative changes, against those of coercive fields: the changes are 39% off; 12 of 14 go the right way. This met our marks."], "members": [{"member": "n = 0 (Ga48N48)", "r²SCAN+rVV10": 705.4, "r²SCAN": 683.9, "PBEsol": 672.4, "LDA": 710.8, "HSE06": 693.9, "RPA@r²SCAN": 721.7}, {"member": "n = 4 (Ga40Zn4Si4N48)", "r²SCAN+rVV10": 653.2, "r²SCAN": 637.3, "PBEsol": 616.6, "LDA": 648.8, "HSE06": 651.8}, {"member": "n = 8 (Ga32Zn8Si8N48)", "r²SCAN+rVV10": 643.2, "r²SCAN": 624.2, "PBEsol": 605.0, "LDA": 638.9, "HSE06": 637.7}], "agreement": {"margin": 2.0, "all methods": {"on_each_member's_sign": {"agree": 3, "disagree": 0}, "on_each_pair's_order": {"agree": 3, "disagree": 0}}, "r²SCAN against r²SCAN+rVV10": {"on_each_member's_sign": {"agree": 3, "disagree": 0}, "on_each_pair's_order": {"agree": 3, "disagree": 0}, "mean_difference": -18.8, "mean_absolute_difference_as_percent_of_the_mean_size": 2.8, "mean_absolute_difference_in_changes_between_members_as_percent_of_their_mean_size": 9.0}, "PBEsol against r²SCAN+rVV10": {"on_each_member's_sign": {"agree": 3, "disagree": 0}, "on_each_pair's_order": {"agree": 3, "disagree": 0}, "mean_difference": -35.9, "mean_absolute_difference_as_percent_of_the_mean_size": 5.4, "mean_absolute_difference_in_changes_between_members_as_percent_of_their_mean_size": 8.4}, "LDA against r²SCAN+rVV10": {"on_each_member's_sign": {"agree": 3, "disagree": 0}, "on_each_pair's_order": {"agree": 3, "disagree": 0}, "mean_difference": -1.1, "mean_absolute_difference_as_percent_of_the_mean_size": 0.7, "mean_absolute_difference_in_changes_between_members_as_percent_of_their_mean_size": 15.8}, "HSE06 against r²SCAN+rVV10": {"on_each_member's_sign": {"agree": 3, "disagree": 0}, "on_each_pair's_order": {"agree": 3, "disagree": 0}, "mean_difference": -6.13, "mean_absolute_difference_as_percent_of_the_mean_size": 0.9, "mean_absolute_difference_in_changes_between_members_as_percent_of_their_mean_size": 16.2}}}, {"quantity": "the barrier on the lowest free path found, in meV per formula unit", "methods_and_checks": ["DFT, from structures that the learned potential PET-MAD proposed. Each semilocal functional has its own relaxations, and any other method is a single point on those of r²SCAN+rVV10. A film is a bulk cell, strained from its own composition's stress-free wurtzite phase. A barrier is its top over the starting state, so it leaves out the larger climb from any lower structure on the way. On a free path the rows of atoms needn't reverse in step, so its barrier depends on the cell's size. The main method is r²SCAN+rVV10. The other methods have only the saddle that is highest in the main one. Barriers have no measured values. The nearest checks against measurements follow, for r²SCAN+rVV10. The steepest slope of a uniform reversal's energy against its polarisation, in stress-free cells, against alloy films' coercive fields: 4.0 times as large on 9 values (mark 50%). This missed our marks. In clamped AlScN it's 6 times. Films switch by nuclei and moving walls. That slope's relative changes, against those of coercive fields: the changes are 39% off; 12 of 14 go the right way. This met our marks."], "members": [{"member": "n = 0 (Ga48N48)", "r²SCAN+rVV10": 141.5, "r²SCAN": 133.8, "PBEsol": 132.8, "LDA": 142.3, "HSE06": 131.4}, {"member": "n = 4 (Ga40Zn4Si4N48)", "r²SCAN+rVV10": 118.0, "r²SCAN": 110.7, "PBEsol": 110.7, "LDA": 119.4, "HSE06": 107.6}, {"member": "n = 8 (Ga32Zn8Si8N48)", "r²SCAN+rVV10": 121.2, "r²SCAN": 114.6, "PBEsol": 113.8, "LDA": 121.7, "HSE06": 112.1}], "agreement": {"margin": 2.0, "all methods": {"on_each_member's_sign": {"agree": 3, "disagree": 0}, "on_each_pair's_order": {"agree": 3, "disagree": 0}}, "r²SCAN against r²SCAN+rVV10": {"on_each_member's_sign": {"agree": 3, "disagree": 0}, "on_each_pair's_order": {"agree": 3, "disagree": 0}, "mean_difference": -7.2, "mean_absolute_difference_as_percent_of_the_mean_size": 5.7, "mean_absolute_difference_in_changes_between_members_as_percent_of_their_mean_size": 4.7}, "PBEsol against r²SCAN+rVV10": {"on_each_member's_sign": {"agree": 3, "disagree": 0}, "on_each_pair's_order": {"agree": 3, "disagree": 0}, "mean_difference": -7.8, "mean_absolute_difference_as_percent_of_the_mean_size": 6.1, "mean_absolute_difference_in_changes_between_members_as_percent_of_their_mean_size": 6.0}, "LDA against r²SCAN+rVV10": {"on_each_member's_sign": {"agree": 3, "disagree": 0}, "on_each_pair's_order": {"agree": 3, "disagree": 0}, "mean_difference": 0.9, "mean_absolute_difference_as_percent_of_the_mean_size": 0.7, "mean_absolute_difference_in_changes_between_members_as_percent_of_their_mean_size": 3.8}, "HSE06 against r²SCAN+rVV10": {"on_each_member's_sign": {"agree": 3, "disagree": 0}, "on_each_pair's_order": {"agree": 3, "disagree": 0}, "mean_difference": -9.87, "mean_absolute_difference_as_percent_of_the_mean_size": 7.8, "mean_absolute_difference_in_changes_between_members_as_percent_of_their_mean_size": 5.5}}}, {"quantity": "the polarisation that reverses by the layered hexagonal structure, in μC/cm²", "methods_and_checks": ["DFT, from structures that the learned potential PET-MAD proposed. Each semilocal functional has its own relaxations, and any other method is a single point on those of r²SCAN+rVV10. A film is a bulk cell, strained from its own composition's stress-free wurtzite phase. The nearest checks against measurements follow, for r²SCAN+rVV10. The polarisation, against the remanent one of AlScN, AlBN, AlYN, AlGdN, GaScN and ZnMgO films: 7% off on 15 values (mark 10%); the changes are 37% off; 6 of 6 go the right way. This met our marks."], "members": [{"member": "n = 0 (Ga48N48)", "r²SCAN+rVV10": 142.6, "r²SCAN": 142.0, "PBEsol": 141.9, "LDA": 145.2}, {"member": "n = 4 (Ga40Zn4Si4N48)", "r²SCAN+rVV10": 144.2, "r²SCAN": 143.3, "PBEsol": 143.7, "LDA": 146.9}, {"member": "n = 8 (Ga32Zn8Si8N48)", "r²SCAN+rVV10": 145.7, "r²SCAN": 144.7, "PBEsol": 145.3, "LDA": 148.5}], "agreement": {"margin": 0.3, "all methods": {"on_each_member's_sign": {"agree": 3, "disagree": 0}, "on_each_pair's_order": {"agree": 3, "disagree": 0}}, "r²SCAN against r²SCAN+rVV10": {"on_each_member's_sign": {"agree": 3, "disagree": 0}, "on_each_pair's_order": {"agree": 3, "disagree": 0}, "mean_difference": -0.833, "mean_absolute_difference_as_percent_of_the_mean_size": 0.6, "mean_absolute_difference_in_changes_between_members_as_percent_of_their_mean_size": 12.9}, "PBEsol against r²SCAN+rVV10": {"on_each_member's_sign": {"agree": 3, "disagree": 0}, "on_each_pair's_order": {"agree": 3, "disagree": 0}, "mean_difference": -0.533, "mean_absolute_difference_as_percent_of_the_mean_size": 0.4, "mean_absolute_difference_in_changes_between_members_as_percent_of_their_mean_size": 9.7}, "LDA against r²SCAN+rVV10": {"on_each_member's_sign": {"agree": 3, "disagree": 0}, "on_each_pair's_order": {"agree": 3, "disagree": 0}, "mean_difference": 2.7, "mean_absolute_difference_as_percent_of_the_mean_size": 1.9, "mean_absolute_difference_in_changes_between_members_as_percent_of_their_mean_size": 6.5}}}]}